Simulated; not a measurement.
{"formula": "MnAuSn", "space_group": "F-43m", "property": "surface energy and work function", "of": {"face": "(1 1 0)", "termination": "MnAuSn, with MnAuSn at 2.24 Å beneath it as cut"}, "method": {"name": "r²SCAN on a slab", "program": "dft", "known_error": "In our r²SCAN tests on four faces of Fe and Ni, work functions were 0.25 to 1.0 eV too low, and Fe's mean surface energy matched measurement; other magnets' are untested."}, "notes": ["The slab was started in the crystal's magnetic order, and no other was tried at the face.", "The surface stress is rough: in our test on one face of a metal, it went from 0.8 to 1.9 N/m with the mesh and the thickness.", "The moments are sizes, for each element's outermost atoms, however deep those lie. Each is within a sphere whose radius is about 0.4 of its atom's shortest bond, so a change in that bond at the face changes the value by that alone.", "The cut breaks 14.1 Mn–Sn (3.17 Å), 7.0 Au–Sn (2.75 Å) and 7.0 Mn–Au (2.75 Å) bonds per nm², for the two new faces together.", "The slab is bare and stoichiometric. A learned potential (PET-OMat) chose its cut and starting positions, from which r²SCAN relaxed it. A reconstruction may have been missed, and no other thickness was tried.", "The values leave out spin–orbit coupling.", "The remaining notes are on the crystal's structure and ground state.", "r²SCAN can give a metal moments that are too large, or that the real one lacks, and can choose the wrong order.", "r²SCAN's large moments on Mn made several metals' volumes over 5% too large in our tests."], "values": {"surface_energy_J_per_m2": 1.05, "work_function_eV": 4.52, "tensile_surface_stress_averaged_over_directions_N_per_m": 1.1, "outer_atoms_move_out_from_slab_middle_A": {"Mn": -0.17, "Au": -0.11, "Sn": 0.24}, "moment_within_spheres_of_topmost_atoms_μB": {"Mn": 4.33}, "their_moment_within_spheres_in_the_crystal_μB": {"Mn": 4.25}}, "structure": {"cell": {"a": 6.344}, "sites": [["Mn", "4a", 0, 0, 0], ["Au", "4c", 0.25, 0.25, 0.25], ["Sn", "4b", 0.5, 0.5, 0.5]], "relaxed_in": "r²SCAN", "starting_structure": "a calculated one from the Materials Project", "slab": {"atoms": 15, "thickness_A": 11.2, "surface_cell": {"a": 4.49, "b": 6.34, "gamma": 90.0}}}, "ground_state": {"method": "r²SCAN", "program": "dft", "energy_above_hull_meV_per_atom": 0, "magnetic_order": "ferromagnetic"}, "run_times": {"this_property": ["The learned potential PET-OMat, first guess at the structure, which DFT may not use (3 atoms): 11 s on 4 vCPUs (AMD EPYC).", "The learned potential PET-OMat, screening and relaxations of candidate slabs, 4 runs (at most 96 atoms): from 29 s (1 face) to 2.4 min (8 faces) on 16 vCPUs (AMD EPYC), summing to 4.6 min.", "r²SCAN relaxation in a fixed cell, 3 runs (spin-polarised, cell with vacuum): from 16 s (12 atoms, 81 k-points, 4 steps) to 76 s (24 atoms, 36 k-points, 6 steps) on 16 vCPUs (AMD EPYC), summing to 2.3 min.", "r²SCAN single point, 4 runs (spin-polarised): from 21 s (12 atoms, 169 k-points, cell with vacuum) to 77 s (24 atoms, 81 k-points, cell with vacuum) on 16 vCPUs (AMD EPYC), summing to 3.3 min.", "r²SCAN single point, 2 runs (3 atoms, spin-polarised): 1.8 min (3,042 k-points) and 3.3 min (3,393 k-points) on 4 vCPUs (AMD EPYC).", "Together these used 3.1 vCPU-hours.", "These runs were for 3 cuts of its faces together."]}}